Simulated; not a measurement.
{"material": "amorphous SiO₂/largely crystalline HfO₂ with an oxide layer of 50% Ce and 50% Mg", "family": "dipole layers between amorphous silica and largely crystalline hafnia", "design": {"dopant": "Ce", "codopant": "Mg", "share": 50}, "added_cations_1e14_per_cm2": {"Ce": 3.63, "Mg": 3.63}, "method": "Learned potentials made this structure. NEP89 quenched the two films, and PET-MAD relaxed them, and then, with every mass set to 25 u, melted the middle of the stack at 5000 K, held it at 3200 K for 4.5 ps, cooled it to 1400 K in 9 ps and then to 100 K, and relaxed it. r²SCAN at 500 eV (PAW, Γ point, dipole correction) then relaxed it for up to 12 steps, towards 0.12 eV/Å. Atoms tagged 0 stayed where the potentials put them, and those tagged 2 moved as one body. The undoped stacks' and crystalline oxides' values were calculated beforehand in the DFT code, with the same PAW files. A threshold shift is the vacuum step of a blank, which is the same stack with a layer of HfO₂, less this stack's.", "check_against_measurements": "This method missed its check: for six elements, differences between mean shifts were 0.32 V off, where 0.25 was allowed and predicting no change gives 0.44. That supports a large change's direction, and not its size. The other quantities are unchecked. No measured shift was compared for Ce.", "limits": "There is no silicon channel, gate metal or fixed charge, and the layer was put at the interface by hand. The potentials have no explicit long-range electrostatics. PET-MAD's energies favour large dipoles more than r²SCAN's do, so it probably exaggerates differences between layers. The slab's free faces can set its gap. The melt's height is fixed by an assumed volume for each oxide, which the added thickness mostly repeats.", "note": "This is one small glass. Its step scatters from glass to glass by 0.6 to 1.2 V, depending on the layer, so only the mean of many is a prediction. A state's shares are as the DFT code divides it among the atoms, and another division would give other shares.", "zero_of_the_shifts": "The blank only adds HfO₂ to HfO₂, which should shift nothing, yet its vacuum step lies 0.26 ± 0.05 V from that of the stack with no layer, for an unknown cause. So the zero of these shifts is unsure by about that much, and those from the blank were mostly more negative than the measured ones.", "threshold_shift_of_all_cells_V": {"mean": -0.422, "standard_error": 0.064, "cells": 125, "mean_from_the_stack_with_no_layer": -0.147}, "r2SCAN": {"vacuum_step_hafnia_less_silica_eV": -1.996, "slab_gap_eV": 0.846, "highest_filled_state_shares": {"O": 0.94, "Si": 0.05, "Hf": 0.0, "Mg": 0.01, "Ce": 0.0}, "lowest_empty_state_shares": {"O": 0.04, "Si": 0.0, "Hf": 0.0, "Mg": 0.0, "Ce": 0.95}, "threshold_shift_V": 0.403, "largest_force_left_eV_per_angstrom": 0.926, "dopants": {"Ce": {"effective_coordination_number": 5.37, "oxygen_bond_angstrom": 2.264, "share_of_its_oxygens_on_Si": 0.67, "share_of_its_oxygens_on_Hf": 0.33}, "Mg": {"effective_coordination_number": 3.98, "oxygen_bond_angstrom": 2.012, "share_of_its_oxygens_on_Si": 0.76, "share_of_its_oxygens_on_Hf": 0.24}}, "Si_O_Si_bridges": 37, "oxygens_on_one_Si": 22, "O_O_bonds": 0}, "structure_from_the_learned_potentials": {"cell_angstrom": [10.5, 10.5, 29.0], "elements": "O O O Si O Si O Si O O O Si Si O Si O Si O O Si O O O Si Si O O O Si Si O Si O Si O Si O Si O Si O O Si O Si O O O O Si O O O O O O O O O O Si O Si O Si O O O O O Si O O O O O Hf O Hf Hf Hf Hf O O O O Hf O O Hf O O Hf O O Hf O O Hf O O O Hf O O O O Hf O Hf Hf O O O Hf O Hf O Hf O Hf O O Hf O O O O O O O O O O Hf Hf O Hf O Hf O O Hf O Mg O O O O Mg Ce O Ce O O O O O Mg Ce Ce Mg O O", "tags": "00010110010111000001011011011100011010101001101101001010110000110101000111112111221121212222221222112111212122122211121211122221211211212212211211111111111111111111", "positions_angstrom": [[5.747, 2.725, 7.721], [1.735, 3.892, 5.753], [0.318, 4.396, 7.899], [6.267, 2.972, 9.231], [6.294, 5.914, 7.581], [8.241, 1.459, 10.817], [1.864, 3.823, 9.964], [0.259, 4.372, 6.272], [9.318, 0.576, 5.491], [8.076, 5.179, 13.26], [5.131, 6.697, 5.486], [0.023, 8.051, 11.916], [0.776, 4.89, 9.36], [3.088, 10.142, 13.424], [8.843, 1.992, 6.151], [10.344, 5.91, 5.868], [7.461, 5.685, 8.683], [9.013, 8.357, 6.131], [1.593, 8.544, 7.855], [5.674, 7.024, 10.718], [6.5, 4.325, 5.53], [5.501, 8.546, 10.045], [1.615, 1.075, 11.71], [5.953, 2.95, 6.132], [1.546, 7.936, 9.36], [4.42, 6.143, 10.415], [3.918, 0.04, 8.718], [10.075, 4.777, 10.447], [1.209, 5.422, 13.312], [4.203, 8.92, 9.121], [9.634, 3.344, 5.661], [9.035, 6.769, 6.333], [1.346, 0.962, 8.523], [3.954, 3.57, 16.625], [7.647, 0.34, 11.818], [6.416, 5.857, 5.952], [0.336, 8.373, 10.351], [2.049, 9.017, 6.372], [7.127, 1.667, 9.685], [10.226, 0.905, 8.554], [7.156, 6.35, 10.124], [4.352, 7.884, 7.824], [3.193, 3.701, 6.481], [1.478, 6.334, 9.224], [8.956, 4.308, 14.329], [0.735, 9.336, 5.515], [2.901, 8.512, 10.01], [8.137, 0.07, 14.388], [9.304, 1.963, 7.72], [6.969, 0.114, 13.27], [8.743, 6.346, 7.906], [9.842, 10.011, 7.827], [6.101, 6.957, 12.284], [4.4, 3.028, 5.568], [8.937, 7.945, 12.19], [3.531, 5.275, 6.962], [5.187, 3.413, 10.273], [8.72, 2.786, 11.616], [7.236, 1.981, 5.816], [2.794, 10.474, 6.48], [9.833, 9.723, 6.227], [7.792, 6.409, 5.378], [1.655, 0.079, 13.009], [5.491, 10.299, 16.312], [3.943, 6.858, 6.588], [9.694, 1.017, 10.101], [7.516, 4.09, 9.0], [10.457, 4.273, 13.53], [2.828, 7.73, 5.774], [3.059, 2.506, 7.603], [2.815, 0.906, 7.832], [9.267, 0.406, 19.643], [3.787, 10.345, 18.686], [4.285, 2.553, 17.904], [0.246, 5.514, 17.735], [7.549, 0.252, 17.802], [0.503, 5.714, 23.192], [1.451, 6.044, 14.789], [9.222, 4.267, 18.207], [0.43, 1.729, 19.517], [2.254, 8.378, 22.087], [7.502, 5.714, 23.192], [2.23, 4.479, 12.497], [2.651, 3.062, 15.886], [7.504, 6.966, 21.608], [9.955, 10.434, 16.47], [9.253, 8.377, 22.09], [1.082, 0.162, 18.51], [7.501, 4.242, 21.804], [5.75, 3.127, 22.094], [0.502, 9.493, 21.804], [9.251, 4.566, 23.619], [7.504, 0.462, 23.198], [7.501, 1.716, 21.616], [8.431, 2.878, 14.81], [0.503, 0.461, 23.198], [5.757, 9.815, 23.62], [2.253, 4.564, 23.622], [3.905, 6.657, 19.439], [2.277, 2.461, 19.963], [7.505, 9.495, 21.801], [4.062, 7.939, 17.859], [7.501, 6.865, 19.454], [0.719, 0.892, 14.117], [5.748, 1.758, 23.571], [5.673, 5.646, 19.626], [2.251, 7.006, 23.56], [0.542, 6.702, 19.461], [5.752, 7.009, 23.562], [4.001, 5.714, 23.19], [5.91, 4.192, 18.246], [3.999, 4.241, 21.802], [9.251, 9.813, 23.622], [9.254, 1.756, 23.571], [0.061, 6.634, 16.046], [9.315, 8.162, 19.868], [5.749, 9.484, 18.177], [2.25, 1.754, 23.573], [9.252, 9.535, 18.146], [5.75, 4.568, 23.616], [4.123, 1.561, 19.57], [7.545, 2.862, 17.886], [5.79, 8.155, 19.924], [2.25, 3.124, 22.097], [0.502, 6.966, 21.607], [4.003, 6.967, 21.607], [2.255, 9.812, 23.618], [0.744, 6.672, 12.375], [9.255, 7.007, 23.564], [9.397, 7.908, 15.039], [2.193, 8.179, 19.879], [0.502, 1.714, 21.615], [9.207, 5.163, 15.705], [7.512, 5.415, 17.93], [9.251, 3.126, 22.096], [2.37, 9.152, 17.955], [4.0, 1.715, 21.615], [5.755, 8.378, 22.088], [9.257, 5.617, 19.745], [4.005, 0.461, 23.198], [4.007, 9.494, 21.804], [0.072, 2.684, 17.761], [7.563, 1.53, 19.473], [0.503, 4.241, 21.805], [3.632, 4.466, 10.77], [0.494, 8.023, 17.667], [6.156, 9.22, 13.485], [2.375, 10.102, 16.198], [5.821, 2.934, 19.941], [9.883, 9.829, 14.59], [1.197, 1.346, 16.243], [5.916, 1.198, 13.891], [7.536, 7.438, 13.69], [5.507, 3.448, 16.048], [2.233, 5.649, 19.598], [4.138, 4.99, 17.48], [5.907, 0.398, 19.68], [7.548, 8.259, 17.946], [8.267, 4.716, 11.284], [0.63, 2.877, 11.619], [6.967, 1.585, 15.838], [4.587, 10.149, 14.539], [9.215, 2.977, 19.942], [0.567, 9.297, 12.844]]}, "structure_after_r2SCAN": {"cell_angstrom": [10.5, 10.5, 29.0], "elements": "O O O Si O Si O Si O O O Si Si O Si O Si O O Si O O O Si Si O O O Si Si O Si O Si O Si O Si O Si O O Si O Si O O O O Si O O O O O O O O O O Si O Si O Si O O O O O Si O O O O O Hf O Hf Hf Hf Hf O O O O Hf O O Hf O O Hf O O Hf O O Hf O O O Hf O O O O Hf O Hf Hf O O O Hf O Hf O Hf O Hf O O Hf O O O O O O O O O O Hf Hf O Hf O Hf O O Hf O Mg O O O O Mg Ce O Ce O O O O O Mg Ce Ce Mg O O", "tags": "00010110010111000001011011011100011010101001101101001010110000110101000111112111221121212222221222112111212122122211121211122221211211212212211211111111111111111111", "positions_angstrom": [[5.747, 2.725, 7.721], [1.735, 3.892, 5.753], [0.318, 4.396, 7.899], [6.28, 2.972, 9.227], [6.294, 5.914, 7.581], [8.309, 1.509, 10.818], [1.911, 3.875, 9.948], [0.259, 4.372, 6.272], [9.318, 0.576, 5.491], [8.396, 5.413, 13.229], [5.131, 6.697, 5.486], [0.124, 8.3, 11.841], [0.804, 4.922, 9.336], [3.269, 10.31, 13.21], [8.843, 1.992, 6.151], [10.344, 5.91, 5.868], [7.461, 5.685, 8.683], [9.013, 8.357, 6.131], [1.593, 8.544, 7.855], [5.798, 7.135, 10.729], [6.5, 4.325, 5.53], [5.574, 8.614, 9.997], [1.869, 1.242, 11.358], [5.953, 2.95, 6.132], [1.578, 7.976, 9.351], [4.563, 6.224, 10.47], [3.918, 0.04, 8.718], [10.141, 4.798, 10.463], [1.544, 5.756, 13.164], [4.236, 8.934, 9.107], [9.634, 3.344, 5.661], [9.035, 6.769, 6.333], [1.346, 0.962, 8.523], [4.489, 4.183, 16.072], [7.758, 0.339, 11.79], [6.416, 5.857, 5.952], [0.358, 8.534, 10.258], [2.049, 9.017, 6.372], [7.165, 1.697, 9.71], [10.226, 0.905, 8.554], [7.236, 6.38, 10.133], [4.352, 7.884, 7.824], [3.193, 3.701, 6.481], [1.481, 6.373, 9.239], [9.398, 4.739, 14.319], [0.735, 9.336, 5.515], [2.948, 8.502, 10.013], [8.299, 0.677, 14.286], [9.304, 1.963, 7.72], [7.089, 0.346, 13.263], [8.743, 6.346, 7.906], [9.842, 10.011, 7.827], [6.261, 7.198, 12.286], [4.4, 3.028, 5.568], [9.064, 8.194, 12.202], [3.531, 5.275, 6.962], [5.2, 3.423, 10.261], [8.787, 2.835, 11.632], [7.236, 1.981, 5.816], [2.794, 10.474, 6.48], [9.833, 9.723, 6.227], [7.792, 6.409, 5.378], [1.886, 0.321, 12.712], [5.736, 11.128, 16.144], [3.943, 6.858, 6.588], [9.748, 1.062, 10.108], [7.516, 4.09, 9.0], [10.856, 4.599, 13.536], [2.828, 7.73, 5.774], [3.059, 2.506, 7.603], [2.815, 0.906, 7.832], [9.65, 1.398, 19.353], [4.124, 11.327, 18.489], [5.08, 3.347, 17.426], [0.706, 6.331, 17.514], [7.918, 1.195, 17.542], [0.93, 6.742, 22.883], [1.853, 6.525, 14.564], [9.576, 5.183, 17.866], [0.831, 2.685, 19.181], [2.681, 9.407, 21.778], [7.929, 6.743, 22.883], [2.501, 4.756, 12.367], [3.022, 3.658, 15.664], [7.93, 7.995, 21.299], [10.345, 11.106, 16.12], [9.679, 9.406, 21.781], [1.39, 1.08, 18.138], [7.928, 5.271, 21.495], [6.176, 4.155, 21.785], [0.928, 10.522, 21.495], [9.678, 5.595, 23.31], [7.931, 1.491, 22.889], [7.927, 2.744, 21.307], [9.054, 3.3, 14.913], [0.929, 1.49, 22.889], [6.184, 10.844, 23.31], [2.679, 5.593, 23.313], [4.317, 7.776, 19.248], [2.702, 3.441, 19.559], [7.932, 10.524, 21.492], [4.465, 8.918, 17.578], [7.919, 7.804, 19.147], [0.987, 1.378, 13.675], [6.174, 2.787, 23.262], [6.026, 6.643, 19.285], [2.677, 8.035, 23.251], [0.982, 7.632, 19.15], [6.179, 8.038, 23.253], [4.428, 6.743, 22.881], [6.272, 5.184, 17.966], [4.426, 5.27, 21.493], [9.677, 10.842, 23.313], [9.681, 2.785, 23.262], [0.553, 7.349, 15.797], [9.769, 9.141, 19.537], [6.133, 10.448, 17.983], [2.676, 2.783, 23.264], [9.61, 10.484, 17.898], [6.176, 5.597, 23.307], [4.535, 2.575, 19.232], [7.871, 3.857, 17.585], [6.174, 9.137, 19.666], [2.677, 4.152, 21.788], [0.929, 7.994, 21.298], [4.429, 7.995, 21.298], [2.682, 10.841, 23.308], [0.897, 6.93, 12.24], [9.682, 8.036, 23.255], [9.693, 8.45, 14.908], [2.614, 9.179, 19.599], [0.929, 2.743, 21.306], [9.651, 5.781, 15.576], [7.874, 6.404, 17.584], [9.677, 4.155, 21.787], [2.76, 10.125, 17.637], [4.426, 2.744, 21.306], [6.182, 9.407, 21.779], [9.632, 6.603, 19.395], [4.431, 1.49, 22.888], [4.434, 10.523, 21.495], [0.405, 3.55, 17.416], [7.95, 2.533, 19.164], [0.929, 5.27, 21.496], [3.73, 4.563, 10.736], [1.041, 8.825, 17.339], [6.46, 9.421, 13.73], [2.84, 11.07, 15.883], [6.187, 3.963, 19.658], [10.026, 10.356, 14.335], [1.363, 2.183, 15.827], [5.983, 1.472, 13.618], [7.696, 7.632, 13.706], [5.753, 3.931, 15.039], [2.728, 6.642, 19.263], [4.72, 5.673, 16.754], [6.295, 1.411, 19.436], [7.921, 9.219, 17.707], [8.345, 4.774, 11.299], [0.758, 2.982, 11.621], [7.129, 2.295, 15.495], [4.549, 10.797, 14.542], [9.639, 3.959, 19.625], [0.712, 9.608, 12.674]]}, "run_times": ["melt and quench of 2 cells with the learned potential PET-MAD, 64 runs (164 atoms): 2,116 to 5,305 s each on 4 vCPUs (AMD EPYC, Intel Xeon).", "r²SCAN relaxation, 128 runs (164 atoms): 418 to 20,547 s each on 16 vCPUs (AMD EPYC, Intel Xeon).", "HSE06 single point, 4 runs (164 atoms): 503 to 865 s each on 16 vCPUs (AMD EPYC, Intel Xeon)."]}